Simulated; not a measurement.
{"conductor": "Al3Sc (L12)", "boundary": "Σ5 (210)[001] symmetric tilt boundary", "disorientation_deg": 36.9, "guest": "Cl in place of Al", "series": ["The resistance that guests add to the Σ5 (210)[001] symmetric tilt boundary of Al3Sc (L12)", "The resistance that Cl adds to conductors' grain boundaries"], "method": "Landauer transmission at zero bias between two semi-infinite perfect crystals, from plane-wave PAW DFT in our DFT code, in r²SCAN, PBEsol and LAK (the meta-GGA of Lebeda, Aschebrock and Kümmel), all on one structure. The junction's potential comes from a slab of 106 atoms, with about 15 Å or more of each crystal, k-points that span 38 Å or more, a Gaussian smearing of 0.1 eV and no search for lower electronic states. The program then solved that slab again with Fermi–Dirac occupations at 300 K, on k-points that it chose for an error of 1% in the resistance (480 inequivalent ones in r²SCAN, where the table of runs counts the first run's). Each crystal's potential comes from a bulk run of its own. The plane waves fade out smoothly around 360 eV in r²SCAN, 390 eV in PBEsol and 570 eV in LAK. The conductance per area, G, is averaged over the electrons' energies at 300 K, with the atoms at rest, and is summed over 836 inequivalent k-points in r²SCAN, which the program refined. With G₁ and G₂ the perfect crystals' ballistic conductances, the specific resistance is 1/G − (1/G₁ + 1/G₂)/2, a formula that takes the arriving electrons' directions to be randomised. 1 fΩ m² is 10⁻¹⁵ Ω m². Those sizes and methods are of the cell with 2.68 guests per nm². The clean boundary has the same cutoffs, in its own repeat.", "structure_found_by": "The clean boundary is flat, ordered and at 0 K. 1,721 trials on interatomic potentials, ranked by the learned potential PET-MAD, proposed its forms, at the crystal's own composition. r²SCAN relaxed the best in a periodic bicrystal, whose boundaries are about 13 Å apart, and this is the lowest that ended soundly, or the simplest that ties with it. It was then set between two perfect crystals at r²SCAN's lattice, which were held at the offset of that bicrystal's grains, and r²SCAN relaxed the 20 Å between them again, in a slab with about 7 Å or more of each. At 0.89 guests per nm², a learned potential proposed the guest's sites, r²SCAN relaxed 8 of them, and the lowest sound one was taken. Each denser cell starts from that site in a smaller repeat, with no new search, so it needn't be the lowest form at its coverage, and whether it would form wasn't calculated. Every cell was relaxed as a bicrystal with guests at one of its two boundaries, whose grains could part and slide, and then between perfect crystals as the clean one was. The guests are an ordered array, and not a random one. The dilute guest had no moment over 0.1 μB, so no cell has spin.", "tests": "On 15 ordered grain boundaries in 11 conductors, 25 Å of each crystal in the slab changed the resistance by at most 0.5%. Relaxing a region about 10 Å thicker around each of those boundaries changed its resistance by at most 2%. As a second code, SIESTA with TBtrans repeated 200 of our smaller ordered boundaries in PBEsol, on the same structures and by the same formula. Of those, 95 had a guest, and 183 were drawn at random. It gave no result on 2 more. Our DFT code's whole resistance differed from SIESTA's by a median 1.3%, and by at most 20%. In seven null tests, in which the guest was the host's own atom in a shaken supercell, the resistance came within 1.5% of the clean boundary's, and our margin for a real change is twice that. Without the refined run, what the guests add in the main method moved by a median 0.2% of the clean boundary's resistance, and by at most 3%, in 51 cells of 19 cases. A null test at copper's coherent twin was then 3.6% off, so without that run the margin is 7% at a boundary that reflects under a tenth.", "lab_check": "We found no usable measurement of what a known amount of an impurity adds to a boundary's resistance. On elemental metals' clean boundaries this method missed its lab check, as in earlier studies, since real polycrystals resisted up to several times as much.", "the_dilute_site": {"about": "In r²SCAN, PBEsol and RPBE, on r²SCAN's structures, scaled to each method's lattice, at a fixed length and at 0 K. A negative energy favours the boundary over the guest's lowest such site in the bulk. In 20 tests, twice the area moved such an energy by about 0.04 eV on average (3 to 6% of the mean size), and by 0.2 eV at most. The lab check above isn't of these energies.", "sort": "in place of Al", "distance_from_the_boundary's_plane_A": 1.53, "segregation_energy_eV": {"r²SCAN": -1.52, "PBEsol": -1.29, "RPBE": -1.27}}, "by_coverage": [{"guests_per_nm2": 0.89, "guests'_spacing_along_their_rows_and_between_those_A": [9.1, 12.3], "results": {"r²SCAN": {"specific_resistance_fOhm_m2": 1.74, "conductance_per_fOhm_m2": 0.2874, "perfect_crystal's_ballistic_conductance_per_fOhm_m2": 0.576, "percent_of_channels_reflected": 50.1, "program's_estimate_of_the_k_sum's_error_in_the_conductance_percent": 0.7}, "PBEsol": {"specific_resistance_fOhm_m2": 1.67, "conductance_per_fOhm_m2": 0.2945, "perfect_crystal's_ballistic_conductance_per_fOhm_m2": 0.579, "percent_of_channels_reflected": 49.1, "program's_estimate_of_the_k_sum's_error_in_the_conductance_percent": 0.6}, "LAK": {"specific_resistance_fOhm_m2": 1.8, "conductance_per_fOhm_m2": 0.2827, "perfect_crystal's_ballistic_conductance_per_fOhm_m2": 0.574, "percent_of_channels_reflected": 50.8, "program's_estimate_of_the_k_sum's_error_in_the_conductance_percent": 0.6}}, "clean_boundary's_specific_resistance_fOhm_m2": {"r²SCAN": 1.54, "PBEsol": 1.48, "LAK": 1.57}, "added_resistance_fOhm_m2": {"r²SCAN": 0.2, "PBEsol": 0.19, "LAK": 0.23}, "added_as_percent_of_the_clean": {"r²SCAN": 13, "PBEsol": 13, "LAK": 14}, "agreement": "All 3 methods with a value have it raise the resistance, by 13% to 14%.", "in_r²SCAN": {"guest's_neighbours_within_1.25_times_its_shortest_bonds_A": {"Al": [2.29, 3.04], "Sc": [2.74, 2.74, 2.93, 2.93]}, "widening_over_the_clean_boundary_A": 0.06, "grains'_slide_from_the_start_A": 0.1, "largest_change_in_a_distance_under_3.5_A_from_the_start_A": 0.03, "guest's_Bader_charge_e": "left out, as the program doubted its basins"}}, {"guests_per_nm2": 2.68, "guests'_spacing_along_their_rows_and_between_those_A": [4.1, 9.1], "doubts": ["Some of these results are doubtful; see the notes after them."], "results": {"r²SCAN": {"specific_resistance_fOhm_m2": 2.11, "conductance_per_fOhm_m2": 0.2599, "perfect_crystal's_ballistic_conductance_per_fOhm_m2": 0.575, "percent_of_channels_reflected": 54.8, "program's_estimate_of_the_k_sum's_error_in_the_conductance_percent": 0.7}, "PBEsol": {"specific_resistance_fOhm_m2": 2.0, "conductance_per_fOhm_m2": 0.2679, "perfect_crystal's_ballistic_conductance_per_fOhm_m2": 0.578, "percent_of_channels_reflected": 53.7, "program's_estimate_of_the_k_sum's_error_in_the_conductance_percent": 0.7}, "LAK": {"specific_resistance_fOhm_m2": 2.19, "conductance_per_fOhm_m2": 0.2545, "perfect_crystal's_ballistic_conductance_per_fOhm_m2": 0.574, "percent_of_channels_reflected": 55.7, "program's_estimate_of_the_k_sum's_error_in_the_conductance_percent": 0.7}}, "clean_boundary's_specific_resistance_fOhm_m2": {"r²SCAN": 1.54, "PBEsol": 1.48, "LAK": 1.57}, "added_resistance_fOhm_m2": {"r²SCAN": 0.57, "PBEsol": 0.52, "LAK": 0.62}, "added_as_percent_of_the_clean": {"r²SCAN": 37, "PBEsol": 35, "LAK": 39}, "agreement": "All 3 methods with a value have it raise the resistance, by 35% to 39%.", "in_r²SCAN": {"guest's_neighbours_within_1.25_times_its_shortest_bonds_A": {"Al": [2.37, 3.01], "Sc": [2.73, 2.74, 2.91, 2.92]}, "widening_over_the_clean_boundary_A": 0.26, "grains'_slide_from_the_start_A": 0.55, "largest_change_in_a_distance_under_3.5_A_from_the_start_A": 0.32, "guest's_Bader_charge_e": "left out, as the program doubted its basins"}, "notes_on_the_results": {"doubts": ["From its start at the searched site the grains slid by 0.6 Å, and neighbours' distances changed by up to 0.3 Å. So the boundary has changed its form, and the added resistance includes that."]}}], "the_boundary": {"about": "In r²SCAN, for the clean boundary in the periodic bicrystal. A bond joins unlike atoms within 3.61 Å. An atom is disturbed if its neighbours lie, as a root mean square, over a tenth of the shortest bond from their places in either grain.", "lattice_constants_A": [4.087, 4.087, 4.087], "energy_J_m2": 0.9, "excess_volume_A3_per_A2": 0.41, "repeat's_area_A2": 37.3, "the_boundary's_plane_is": "a glide plane", "disturbed_atoms_per_nm2": 26.8, "net_bonds_missing_per_nm2": 0.0, "shortest_distances_A": {"bicrystal": {"Al–Al": 2.56, "Al–Sc": 2.85, "Sc–Sc": 4.0}, "bulk": {"Al–Al": 2.89, "Al–Sc": 2.89, "Sc–Sc": 4.09}}}, "structure_at_2.68_guests_per_nm2": {"guest's_place_among_the_atoms_between_counted_from_0": 17, "repeat_in_the_plane_A": [[4.0866, 0.0, 0.0], [0.0, 9.1379, 0.0]], "lower_crystal": {"fills_the_heights_below_A": 3.411, "vectors_A": [[4.0866, 0.0, 0.0], [0.0, 9.1379, 0.0], [0.0, -3.6552, 1.8276]], "atoms_A": [["Sc", 0.0, 1.349, 4.782], ["Al", 2.043, -0.478, 5.695], ["Al", 2.043, 2.263, 6.609], ["Al", 0.0, 0.436, 7.523]]}, "atoms_between_A": [["Al", 0.0, 7.745, 3.876], ["Al", 2.043, 3.17, 3.883], ["Al", 2.043, 5.908, 4.789], ["Sc", 0.0, 1.343, 4.802], ["Al", 0.0, 4.081, 5.703], ["Al", 2.043, 8.663, 5.731], ["Sc", 0.0, 6.827, 6.593], ["Al", 2.043, 2.256, 6.632], ["Al", 2.043, 5.006, 7.544], ["Al", 0.0, 0.421, 7.579], ["Al", 2.043, 7.749, 8.447], ["Sc", 0.0, 3.16, 8.462], ["Al", 0.001, 5.915, 9.314], ["Al", 2.043, 1.341, 9.42], ["Al", 2.043, 4.127, 10.296], ["Sc", -0.001, 8.624, 10.41], ["Al", 0.0, 2.463, 11.32], ["Cl", 2.05, 7.105, 11.821], ["Al", 2.043, 0.962, 12.087], ["Sc", 0.001, 5.326, 12.164], ["Al", 2.044, 3.404, 13.05], ["Al", 2.043, 8.27, 13.89], ["Sc", 0.0, 1.225, 14.249], ["Al", 2.043, 5.555, 14.607], ["Al", -0.001, 7.347, 15.304], ["Al", 2.043, 2.803, 15.623], ["Al", 2.043, 0.14, 16.352], ["Sc", -0.001, 4.642, 16.408], ["Al", 0.0, 1.885, 17.238], ["Al", 2.043, 6.468, 17.28], ["Sc", -0.001, 8.281, 18.174], ["Al", 2.043, 3.735, 18.234], ["Al", 2.043, 0.988, 19.094], ["Al", -0.001, 5.554, 19.122], ["Al", 2.043, 7.388, 20.018], ["Sc", 0.0, 2.806, 20.026], ["Al", -0.001, 0.073, 20.926], ["Al", 2.043, 4.644, 20.952], ["Al", 2.043, 1.9, 21.858], ["Sc", 0.0, 6.477, 21.858], ["Al", 0.0, 3.729, 22.772], ["Al", 2.043, 8.302, 22.759]], "upper_crystal": {"fills_the_heights_above_A": 23.232, "vectors_A": [[-4.0866, 0.0, 0.0], [0.0, -9.1379, 0.0], [0.0, 3.6552, 1.8276]], "atoms_A": [["Sc", 0.0, 2.817, 20.033], ["Al", -2.044, 4.644, 20.947], ["Al", -2.044, 1.903, 21.861], ["Al", 0.0, 3.73, 22.775]]}}, "run_times": ["r²SCAN relaxation between two leads, in our DFT code, 3 runs (74 to 222 atoms): 8 to 18 s each on one H200.", "r²SCAN relaxation of a bicrystal and its third vector, in our DFT code, 2 runs (168 atoms): 9 to 14 s each on one H200.", "r²SCAN transmission in our DFT code, 3 runs (106 to 318 atoms): 87 to 949 s each on one H200.", "PBEsol transmission in our DFT code, 3 runs (106 to 318 atoms): 128 to 1,092 s each on one H200.", "LAK transmission in our DFT code, 3 runs (106 to 318 atoms): 120 to 4,174 s each on one H200.", "r²SCAN relaxation of a bicrystal and its third vector, in our DFT code, 2 runs (56 atoms): 24 to 61 s each on 16 vCPUs (AMD EPYC)."]}